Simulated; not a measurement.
{"property": "capture of carriers at a defect's level", "host": "β-Si₃N₄", "formula": "Si3N4", "space_group": "P6_3/m", "defect": "Au on a site of Si", "symbol": "Au_Si", "level": "(-1/-2)", "method": "Every value is calculated by DFT, and not measured, in our plane-wave PAW DFT code. Each is under its method's name: the screened hybrid HSE06; DD-r²SCAN, which is r²SCAN with a share of 1/ε∞ = 0.248 of unscreened exact exchange; the middle-range hybrid HISS; or plain r²SCAN, whose gap is too narrow. The cell has 168 sites, on r²SCAN's lattice, with one mean-value k-point and smooth cutoffs centred on 480 eV (HSE06 and HISS) and 510 eV (DD-r²SCAN and r²SCAN). Each charge's start came from a search of many sites, shapes and spins in r²SCAN and HSE06. HSE06 relaxed those starts. To find two states that a downhill path joins, one charge's structure is then given the other charge and relaxed. Each method relaxed both states at those spins, and followed each along the line through the minima, with closed shells kept unpolarised. Lower electronic states were searched for at both minima's structures, and not at the other points. The points take a looser SCF tolerance than the default, which moved a test's energy by under 0.2 meV. Where the carrier leaves its orbital on the defect, the difference of the two curves is extended as a straight line. Levels have Kumagai and Oba's correction (Phys. Rev. B 89, 195205), and count from that method's own band edges. The ions beyond the cell are added, as a second vibration that a point charge displaces, to the relaxation energies, Huang–Rhys factors, light, barriers and cross-sections. Cross-sections follow Alkauskas, Yan and Van de Walle (Phys. Rev. B 90, 075202), on each method's anharmonic curves. All take HSE06's electron–phonon coupling with the bands within 26 meV of the edge, uncorrected for the cell's charge, and a point charge's Sommerfeld factor at HSE06's harmonic mean mass. That analysis is by our own code. There is no spin–orbit coupling, dispersion term, vibrational entropy or narrowing of the gap by vibrations.", "lab_check": {"result": "This kind missed most of the marks that were set before it was compared with measurements. Only its levels passed. The figures are HSE06's, mostly for Si, Ge and GaN, and no gate oxide or silicon nitride was checked.", "levels": "Passed in HSE06 and DD-r²SCAN, and missed in the other two. 55 of 57 were found, and missed by 0.13 eV on average (10% of the gap), and by up to 0.67. DD-r²SCAN's missed by 0.13, HISS's by 0.18 and r²SCAN's by 0.28. Differences within a host missed by 0.14 eV, which is 90% of their mean size, though those over 0.2 eV had the right sign in 93% of pairs. The only three in oxides (Ga₂O₃ and ZnO) were all about 0.4 eV too shallow (34 to 71% of their depth). HSE06's gaps of GaN and AlN are 8% too narrow, and the other hybrids' 5 to 16% too wide. Oxides' gaps may be further off.", "relaxation_energies": "Missed. 20 were too large by 0.17 eV on average (53% of the measured mean), as an offset and not a factor, and the other hybrids' were larger still. In GaN about 0.07 eV of that comes from how the measured ones are defined. Changes within a host were good to 28%, and those over 0.1 eV had the right sign in 96% of pairs. Ten phonon energies were 37% too low, largely as they leave out the ions beyond the cell.", "light": "Missed. All 16 energies were too low, by 0.45 eV on average (17%; DD-r²SCAN's missed by 12% and HISS's by 11%) and by up to 1.3 in ZnO, though changes over 0.2 eV within a host all had the right sign. Ten widths in GaN were within 11% on average, but their order was unreliable.", "cross_sections": "Missed badly. 30 of 44 got a value. The 16 that release under three times their relaxation energy were off by a median factor of 10, and by up to 10⁵. The other 14 were off by a median factor of about 6,000, and by up to 10¹⁰ or more, nearly all too low, as were all 7 at attractive centres.", "barriers": "Missed. The cross-sections' own had a value for only 11, which missed by 0.02 eV on average, or as much as their size. Of the 16 classical barriers on the curves, 8 were under 0.1 eV, and the rest were 0.12 to 2.3 eV. So a high barrier or a small cross-section here doesn't show that the real capture is slow."}, "known_error": "A random sample, of 69 levels of 25 defects, was repeated in HSE06 in a cell about twice as large, at one k-point. In gaps over 2 eV the levels moved by 0.3% of the gap on average, the relaxation energies by 1.5% of their mean and the barriers by 5% of theirs. In narrower gaps those were 1.3%, 7% and 27%, the last mostly in a few cases. Cross-sections typically moved under twofold, but at worst by over 10⁵ (in Ge). By the later, fuller set of those repeats, about one in nine distances between the minima, and one in seven Huang–Rhys factors, moved by 10% or more. Searching 26 crossings in all coordinates changed their barriers by about 20% of their mean, and lowered 5 by over 0.1 eV. In a small cell, VASP's HSE06 repeated 172 sums of the two relaxation energies to 0.3% of their mean in the wider gaps, and to 0.5% in the narrower. In one more it ended in another electronic state, and was 55% higher. A barrier that rests on an extended curve is rough. Searching 47 defects again, with three times the random moves, found a state that was over 0.1 eV lower at 5 of their 154 stable charges (3%), all in oxides.", "definitions": "Q is the mass-weighted distance along the straight line from the higher charge's minimum (x = 0) to the lower's (x = 1). A charge's relaxation energy is its energy at the other's structure above its own minimum. Its phonon energy is from the cell's curvature along Q about that minimum, and its Huang–Rhys factor counts the phonons in its relaxation. A barrier on the curves is the least classical energy at which the two states meet, with the carrier at its band's edge. Tunnelling or a crossing off the line can make a real activation energy far lower, and a repulsive centre's field adds to it. Marcus's is (released − λ)²/4λ, for the mean relaxation energy λ, where the two are within twofold. A capture is inverted if it releases more than the final charge's relaxation energy. Light's energies are vertical ones, between the level and that band's edge. They're given where they lie in the gap and both charges keep the carrier on the defect, and don't show that it glows. A width is at half height, for a Gaussian. It takes one vibration along the line for all those in the cell, and so is narrower than they would give wherever soft and stiff ones both take part. A cross-section is for direct capture by many phonons alone, into one final structure, and is the coefficient over √(3kT/m), with the density-of-states mass. It leaves out capture through excited or hydrogen-like states, other vibrations, Auger capture and light, so a real one can be far larger. The carrier is taken to be in its band, though many oxides trap holes by themselves. A host's atom between the sites, with an empty site beside it, has sometimes just swung aside by about 1 Å, with its bonds whole. A small v is a vacancy.", "notes_with_values_in_HSE06_unless_they_name_another_method": ["Some of these results are doubtful; see the notes after them."], "band_gap_eV": {"HSE06": 5.77, "DD-r²SCAN": 6.95, "HISS": 6.62, "r²SCAN": 4.99}, "level_above_valence_band_eV": {"HSE06": 2.46, "DD-r²SCAN": 2.75, "HISS": 2.67, "r²SCAN": 1.97}, "distance_between_the_minima_u½Å": {"HSE06": 1.58, "DD-r²SCAN": 6.86, "HISS": 6.28, "r²SCAN": 1.28}, "longest_move_of_an_atom_Å": {"HSE06": 0.12, "DD-r²SCAN": 0.52, "HISS": 0.49, "r²SCAN": 0.08}, "part_of_each_relaxation_energy_from_ions_beyond_the_cell_eV": 0.21, "states": [{"charge": -1, "net_spin_μB": 0, "structure_in_HSE06": "One Au lies 0.38 Å from a 4-fold site of Si, with 4 N at 1.96 to 2.22 Å.", "relaxation_energy_eV": {"HSE06": 0.63, "DD-r²SCAN": 0.9, "HISS": 0.92, "r²SCAN": 0.55}, "phonon_energy_meV": {"HSE06": 38, "DD-r²SCAN": 19, "HISS": 20, "r²SCAN": 42}, "Huang_Rhys_factor": {"HSE06": 13.0, "DD-r²SCAN": 38.0, "HISS": 38.0, "r²SCAN": 9.6}}, {"charge": -2, "net_spin_μB": 1, "structure_in_HSE06": "One Au lies 0.32 Å from a 4-fold site of Si, with 4 N at 2.01 to 2.22 Å.", "relaxation_energy_eV": {"HSE06": 0.62, "DD-r²SCAN": 0.75, "HISS": 0.8, "r²SCAN": 0.56}, "phonon_energy_meV": {"HSE06": 37, "DD-r²SCAN": 17, "HISS": 18, "r²SCAN": 42}, "Huang_Rhys_factor": {"HSE06": 13.0, "DD-r²SCAN": 34.0, "HISS": 35.0, "r²SCAN": 10.0}}], "electron_capture": {"reaction": "Au_Si(-1) + e⁻ → Au_Si(-2)", "centre": "repulsive", "energy_released_eV": {"HSE06": 3.31, "DD-r²SCAN": 4.21, "HISS": 3.96, "r²SCAN": 3.02}, "barrier_on_the_curves_eV": {"HSE06": "over 2.5", "DD-r²SCAN": "over 2.5", "HISS": "over 2.5", "r²SCAN": "over 2.5"}, "Marcus's_barrier_eV": {"HSE06": "over 2.5", "DD-r²SCAN": "over 2.5", "HISS": "over 2.5", "r²SCAN": "over 2.5"}, "emitted_light_eV": {"HSE06": 2.68, "DD-r²SCAN": 3.46, "HISS": 3.16, "r²SCAN": 2.46}, "its_width_at_0_K_eV": {"HSE06": 0.49, "DD-r²SCAN": 0.4, "HISS": 0.41, "r²SCAN": 0.49}, "absorbed_light_that_frees_the_carrier_eV": {"HSE06": 3.93, "DD-r²SCAN": 5.11, "HISS": 4.88, "r²SCAN": 3.57}, "doubts_on_the_cross_section": "In HSE06 the capture releases over three times its relaxation energy, where one vibration gives far too little, and other routes usually take over.", "direct_multiphonon_cross_section_at_300_K_cm²": {"HSE06": "under 1e-24", "r²SCAN": "under 1e-24"}, "in_HSE06": {"coupling_eV_per_u½Å": 0.021, "coupling_taken_at": "Au_Si(-2)", "Sommerfeld_factor_at_300_K": 0.0019}}, "hole_capture": {"reaction": "Au_Si(-2) + h⁺ → Au_Si(-1)", "centre": "attractive", "energy_released_eV": {"HSE06": 2.46, "DD-r²SCAN": 2.75, "HISS": 2.67, "r²SCAN": 1.97}, "barrier_rests_on_an_extended_curve_in": "HSE06", "Marcus's_barrier_eV": {"HSE06": 1.34, "DD-r²SCAN": 1.11, "HISS": 0.94, "r²SCAN": 0.9}, "emitted_light_eV": {"HSE06": 1.83, "DD-r²SCAN": 1.84, "HISS": 1.74, "r²SCAN": 1.42}, "its_width_at_0_K_eV": {"HSE06": 0.48, "DD-r²SCAN": 0.41, "HISS": 0.41, "r²SCAN": 0.47}, "absorbed_light_that_frees_the_carrier_eV": {"HSE06": 3.08, "DD-r²SCAN": 3.49, "HISS": 3.47, "r²SCAN": 2.53}, "doubts_on_the_cross_section": "In HSE06 the capture releases over three times its relaxation energy, where one vibration gives far too little, and other routes usually take over. An attractive centre often captures much faster through its hydrogen-like states.", "direct_multiphonon_cross_section_at_300_K_cm²": {"HSE06": 1.9e-21, "r²SCAN": 3.2e-19}, "in_HSE06": {"coupling_eV_per_u½Å": 0.019, "coupling_taken_at": "Au_Si(-1)", "Sommerfeld_factor_at_300_K": 41.0, "coefficient_at_300_K_cm³_per_s": 2.2e-14, "cross_section_cm²": {"150 K": 1.2e-21, "450 K": 5.6e-21}, "its_activation_energy_near_300_K_eV": 0.05}}, "agreement_between_methods": {"the_level_lies": {"in the gap's lower half": "HSE06, DD-r²SCAN, HISS and r²SCAN"}, "the_lower_barrier_on_the_curves_is": {"the hole's": "HSE06, HISS and r²SCAN", "neither, within 0.05 eV or both too high": "DD-r²SCAN"}, "the_electron's_capture_is": {"inverted": "HSE06, DD-r²SCAN, HISS and r²SCAN"}, "the_hole's_capture_is": {"inverted": "HSE06, DD-r²SCAN, HISS and r²SCAN"}, "range_of_λ_among_the_hybrids_as_percent_of_its_mean": 31}, "atoms_in_HSE06": {"orbital_that_takes_the_carrier": "By Löwdin's projections at x = 0.5 and one k-point, which can make like atoms differ, it has 37% on Au1 (mostly d), 16% on N3 (mostly p), 13% on N1 (mostly p), 9% on N2 (mostly p) and 5% on N4 (mostly p), and 1% on the half of the atoms that is furthest from the defect.", "bonds_and_near_distances_that_change_most_Å_from_-1_to_-2": ["N1–Au1 1.957 → 2.028", "Si1–N2 1.694 → 1.654", "N3–Si3 1.698 → 1.658", "N3–Au1 2.082 → 2.120", "N2–Au1 1.970 → 2.008", "Si2–N1 1.695 → 1.659"], "columns": "atom | place at x = 0, in Å from the defect's middle | move to x = 1, in Å | moments at x = 0 and 1, in μB | Bader charges likewise", "nearest_atoms": ["Au1 | 0.00 0.00 0.00 | 0.07 0.04 -0.03 | 0.00 0.47 | 0.87 0.64", "N1 | -1.81 -0.53 -0.52 | -0.02 -0.03 0.08 | 0.00 0.09 | -1.96 -2.09", "N2 | 1.33 0.03 1.45 | -0.01 -0.08 0.08 | 0.00 0.07 | -2.00 -2.10", "N3 | -0.20 2.06 -0.22 | 0.04 0.07 -0.03 | 0.00 0.14 | -2.00 -2.11", "N4 | 1.04 -0.37 -1.92 | 0.02 0.00 -0.06 | 0.00 0.02 | -2.17 -2.23", "Si1 | 0.21 0.31 2.69 | -0.03 -0.02 -0.01 | 0.00 0.01 | 3.18 3.19", "N5 | -0.11 -2.79 -0.26 | -0.02 -0.08 -0.01 | 0.00 0.04 | -2.33 -2.37", "Si2 | -1.77 -2.21 -0.32 | 0.02 0.00 0.02 | 0.00 0.02 | 3.19 3.19", "Si3 | -0.12 2.88 -1.70 | 0.00 0.03 -0.01 | 0.00 0.02 | 3.19 3.19"]}, "curves_in_HSE06": {"columns": "x | Q in u½Å | the cell's energy in eV above its own minimum, of Au_Si(-1) | of Au_Si(-2). Brackets mark a point that the curve leaves out, as one charge's electrons are changing their state there or before it, and a dash one that wasn't obtained.", "points": ["-2.39 | -3.77 | 2.601 | 4.923", "-1.76 | -2.78 | 1.403 | 3.260", "-1.16 | -1.83 | 0.605 | 1.988", "-0.57 | -0.90 | 0.144 | 1.041", "0.00 | 0.00 | 0.000 | 0.418", "0.25 | 0.39 | 0.027 | 0.234", "0.50 | 0.79 | 0.107 | 0.104", "0.75 | 1.18 | 0.239 | 0.026", "1.00 | 1.58 | 0.420 | 0.000", "1.58 | 2.50 | 1.028 | 0.137", "2.22 | 3.51 | 1.962 | 0.593", "2.89 | 4.56 | (3.148) | 1.390", "3.61 | 5.70 | – | 2.578"]}, "host_crystal": {"primitive_cell_Å": ["0.0000 0.0000 -2.9061", "3.8027 -6.5865 0.0000", "-7.6055 0.0000 0.0000"], "supercell_matrix": [[0, 2, 1], [0, 1, -1], [-4, -1, 0]], "nearest_image_Å": 13.2, "means_over_directions_in_r²SCAN": {"optical_permittivity": 4.02, "static_permittivity": 7.75, "mean_longitudinal_optical_phonon_meV": 130}, "masses_of_one_band_and_valley_in_HSE06": {"electron": {"density_of_states": 0.71, "harmonic_mean": 0.47}, "hole": {"density_of_states": 1.0, "harmonic_mean": 0.96}}}, "notes_on_the_results": {"notes_with_values_in_HSE06_unless_they_name_another_method": ["In the search for starts Au_Si(-1) had another spin within 0.1 eV, so its spin is undecided.", "At the other charge's structure Au_Si(-1) has a lower electronic state than the one whose values are given: by 0.35 eV in DD-r²SCAN (net spin 2 μB) and 0.31 eV in HISS (net spin 2 μB).", "This Au_Si(-2) lies 0.07 eV above the lowest that was found at that charge, and so is metastable. The level between the two charges' lowest states is at 2.39 eV from the valence band's edge.", "In DD-r²SCAN and HISS an atom ended over 0.25 Å from its start, so the values are for another structure than HSE06's."]}, "run_times": ["HSE06 relaxation and search for lower electronic states in our DFT code, 4 runs (168 atoms): 24 to 52 s each on one H100.", "HSE06 in our DFT code: both charges' relaxations, the points of both curves, and the searches for lower electronic states (168 atoms): 188 s on one H100.", "HSE06 relaxation of the perfect supercell, and band edges in the primitive cell, in our DFT code (168 atoms): 27 s on one H200.", "HSE06 electron–phonon couplings with the band edges in our DFT code (168 atoms): 103 s on one H100.", "DD-r²SCAN in our DFT code: both charges' relaxations, the points of both curves, and the searches for lower electronic states (168 atoms): 245 s on one H100.", "DD-r²SCAN relaxation of the perfect supercell, and band edges in the primitive cell, in our DFT code (168 atoms): 17 s on one H200.", "HISS in our DFT code: both charges' relaxations, the points of both curves, and the searches for lower electronic states (168 atoms): 275 s on one H100.", "HISS relaxation of the perfect supercell, and band edges in the primitive cell, in our DFT code (168 atoms): 37 s on one H200.", "r²SCAN in our DFT code: both charges' relaxations, the points of both curves, and the searches for lower electronic states (168 atoms): 470 s on 32 vCPUs (AMD EPYC).", "r²SCAN relaxation of the perfect supercell, and band edges in the primitive cell, in our DFT code (168 atoms): 12 s on 32 vCPUs (AMD EPYC)."]}